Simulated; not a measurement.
{"formula": "K2TcBr4Cl2", "space_group": "C2/m", "property": "magnetic ordering temperature, exchange couplings and magnons", "method": {"name": "r²SCAN+rVV10 fit to collinear orders' energies, with a classical Monte Carlo", "program": "The DFT code and UppASD 6.0.2", "known_error": "On insulators in our tests, it came within a quarter of the measured ordering temperature for 8 of 17, and was mostly too high."}, "notes": ["The couplings are from the energies of collinear orders, with the relaxed crystal held. 14 runs were made, in cells of up to 36 atoms. The k-meshes have 12 to 24 points.", "The Curie–Weiss temperature is much rougher than an ordering temperature, and can have the wrong sign where couplings compete.", "A coupling's neighbours are the number of such pairs that an atom of its first site has, on average.", "With the same couplings, quantum spins S would have mean-field and Curie–Weiss temperatures (S + 1)/S times as large as these classical ones.", "The remaining notes are on the crystal's structure and ground state.", "Without a U, the gap in r²SCAN+rVV10 of a compound with moments on an open d shell can be several times too narrow.", "r²SCAN+rVV10 can choose the wrong magnetic order, or give one to a crystal that really has none."], "caution": "Some of these results are doubtful; see the notes after them.", "values": {"neel_temperature_K": 7.5, "mean_field_temperature_K": 25, "curie_weiss_temperature_K": -65, "model_keeps_the_order": true, "magnon_bandwidth_meV": 7.7, "fastest_magnon_speed_km_per_s": 6.1, "mean_spins_with_what_they_induce_μB": {"Tc": 3.0}, "chief_couplings": [{"pair": "Tc–Tc", "distance_Å": 7.05, "neighbours": 4, "spins": "half opposed", "J_meV": -1.17}, {"pair": "Tc–Tc", "distance_Å": 7.09, "neighbours": 4, "spins": "half opposed", "J_meV": -1.39}, {"pair": "Tc–Tc", "distance_Å": 7.22, "neighbours": 2, "spins": "opposed", "J_meV": -2.0}, {"pair": "Tc–Tc", "distance_Å": 7.38, "neighbours": 2, "spins": "opposed", "J_meV": -1.23}]}, "structure": {"cell": {"a": 12.1, "b": 7.221, "c": 7.375, "beta": 127.06}, "sites": [["K", "4i", 0.2485, 0, 0.7266], ["Tc", "2a", 0, 0, 0], ["Br", "8j", 0.0285, 0.2453, 0.788], ["Cl", "4i", 0.2408, 0, 0.2889]], "relaxed_in": "r²SCAN+rVV10", "starting_structure": "a calculated one from the Alexandria database"}, "ground_state": {"method": "r²SCAN+rVV10", "program": "dft", "energy_above_hull_meV_per_atom": 2, "magnetic_order": "antiferromagnetic"}, "notes_on_the_results": {"notes": ["They are fitted to E = −Σ J e·e over pairs of unit vectors, so a positive J favours parallel spins. There are 4 couplings, out to 7.4 Å, which take in those of longer bonds. The fit misses the energies by 0.04 meV per spin, where those energies span 12 meV per spin.", "All of one atom's couplings add up to: Tc +6.47 meV. In such a sum each counts as positive where it favours this order. In the model, parallel spins lie 12 meV per spin above this order, with the structure held.", "Cooled in UppASD, the model ends in a spiral or canted state, 0.01 meV per spin below this order. That gain is only 0.2% of the cooled state's energy. In that state the Tc–Tc pairs at 7.09 Å that are parallel in this order have a mean cosine of +0.77, and the Tc–Tc pairs at 7.09 Å that are opposed in this order have a mean cosine of −0.82. That is so near to this order that it counts as the same.", "In one direction its order has next to no stiffness, since its layers or chains are hardly coupled or since couplings cancel, and a lone layer or chain of such spins never quite orders. So the Monte Carlo's figure is only an estimate: the temperature at which the order spreads across the finite sample that was simulated, or across one of its layers. Whether and where the real crystal orders would depend on its anisotropy and on quantum fluctuations, which are left out. Couplings that oppose this order cancel 44% of those that favour it. The Monte Carlo's figure is sensitive to errors in that share.", "The magnons are from linear spin-wave theory without anisotropy. The long waves' speed in the slowest direction couldn't be settled."]}, "run_times": {"this_property": ["r²SCAN+rVV10 single point, 14 runs (spin-polarised): from 4 s (18 atoms, 24 k-points) to 31 s (36 atoms, 12 k-points) on 16 vCPUs, summing to 2.6 min.", "UppASD, classical Heisenberg Monte Carlo temperature scan with the model's ground state and spin waves (2 spins and 12 couplings per cell, supercells of some thousands of spins): 10 min on 16 vCPUs (Intel Xeon).", "Together these used 3.4 vCPU-hours."]}}